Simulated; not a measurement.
{"material": "rutile TiO₂ with 3 Ga for Ti and 3 Ta for Ti in 8 formula units, with its cations in a quasi-random order, stress-free", "wanted": "its permittivity, soft modes and gap, as a capacitor's dielectric", "method": "Plane-wave PAW DFT in VASP 6.6.1 (a patched build, r10), at 0 K and without spin, in a neutral periodic cell, Ti₂Ga₃Ta₃O₁₆. It has a cutoff of 600 eV, mostly the GW potentials, a correction for Pulay stress, and 16 k-points, moved a quarter of a step off Γ. Its cations' order is the one in that cell whose pair correlations are nearest to a random alloy's. The learned potential PET-MAD searched for distortions from 34 shaken starts, and PBEsol relaxed its lowest 2 minima and went on from the lowest. As the cell repeats, its remaining Ti atoms form endless rows of sites under 4.7 Å apart. Each functional relaxed the atoms and the lattice itself, and went on downhill wherever a vibration at Γ was unstable, alone or with a strain, whose stiffness was taken from the learned potential. So only distortions with this cell's period were tried. Force constants are by central differences: along all 69 directions in PBEsol, and along the soft and polar ones (9 in r²SCAN+rVV10 and 11 in the LDA) in the others, with PBEsol's between the rest. Optical permittivities and Born charges are by perturbation theory, which VASP doesn't have for meta-GGAs. So each permittivity that is labelled r²SCAN+rVV10 has that functional's structure and forces, but PBEsol's optical part and Born charges on that structure. For fields of 1 MV/cm, the atoms are relaxed at fixed strain under the field's forces on their zero-field Born charges, with the symmetry that the field leaves. Gaps are on a finer mesh through Γ. A hybrid's is for the r²SCAN+rVV10 structure, as PBEsol's gap there plus the hybrid's change from it on a coarse mesh. The dielectric-dependent hybrid is PBE0 with its share of exact exchange set to 1 over PBEsol's mean optical permittivity there. In r²SCAN+rVV10 the force on an atom of Ga has a numerical ripple as it crosses the real-space grid. That was measured by sliding the whole crystal rigidly, at one k-point, and taken off the force constants, though some of it remains in the structure and in the values in a field. ", "definitions": "Permittivities are relative and at fixed strain, for one domain with classical ions at 0 K, and have no part from moving walls, hopping defects or carriers. a, b and c are the conventional axes of the ideal rutile structure, as this cell deforms them. Where it shears them, values along a, b and c are along the three perpendicular directions that lie nearest to them. A mean is a third of the trace. A numerical range is for every force constant being 0.1 eV/Å² stiffer or softer, and a permittivity is given as over a value where a direction that carries a dipole is too flat to resolve. The permittivity between two fields is the change in electric displacement over the change in field, each applied to the relaxed cell. An axis's soft mode is the lowest transverse vibration that gives at least a tenth of the ions' permittivity along it, or else the one that gives most. Where several give about a tenth, a slight change in the forces can change which that is. A negative frequency is an imaginary one. A polar distortion is one that allows a polarisation which the ions on their ideal sites wouldn't, and may be only a dopant's off-centring. Shifts are from the nearest ideal sites, less the anions' mean shift. Their polarisation has no part from the electrons, and includes that of the atoms that move around a dopant or vacancy, which isn't ferroelectricity. Space groups hold within 0.012 Å, and coordinations are Hoppe's effective ones. A cell's framework is the bonds of the cations on Ti's sites, up to 1.3 times each one's mean length. The cell counts as its phase while it keeps most of the ideal framework's bonds, gains few others, and keeps roughly its shape, so it may be tilted, distorted, or rebuilt around a dopant.", "known_errors": ["Against measurements, where the first method is judged by marks that were set beforehand. In these checks alone, a cell with any polar distortion counts as having a 1/ε of 0, since none of the measured crystals is ferroelectric.", "1/ε of rutile, anatase, SnO₂ and GeO₂ at room temperature, in r²SCAN+rVV10, PBEsol and the LDA: 7 values are off by a mean 27%, 31% and 21%, or with signs −23%, −31% and −19% (mark 20%). That misses.", "1/ε of rutile, titanates and BaZrO₃ under 50 K, in r²SCAN+rVV10, PBEsol and the LDA: 6 values are off by a mean 32%, 49% and 31%, or with signs −27%, −49% and −2.7% (mark 20%). That misses.", "1/ε between undoped oxides or their axes, in r²SCAN+rVV10, PBEsol and the LDA: 20 changes are off by 23%, 24% and 26% of their mean size (mark 50%); the sign is right in 20, 20 and 20 of 20 (mark 80%). That passes. Scored again afterwards, with each polar cell's own permittivity: 20 changes are off by 24%, 26% and 26% of their mean size; the sign is right in 20, 19 and 20 of 20.", "1/ε with doping or alloying, in rutile, perovskites and MgO, where Al in rutile has only a sign, in r²SCAN+rVV10, PBEsol and the LDA: 7 changes are off by 132%, 122% and 136% of their mean size (mark 50%); the sign is right in 8, 5 and 7 of 10 (mark 80%). That misses. Scored again afterwards, with each polar cell's own permittivity: 7 changes are off by 62%, 72% and 63% of their mean size; the sign is right in 8, 6 and 7 of 10.", "SrTiO₃'s permittivity between ±1 MV/cm at room temperature, from a fit that is probably extrapolated, and which of two directions in rutile a field lowers more, in r²SCAN+rVV10, PBEsol and the LDA: 1 value is off by 39%, 54% and 17%, or with signs 39%, 54% and 17% (mark 30%); the sign is right in 1, 1 and 1 of 1 (mark 100%). That misses.", "Undoped oxides' soft modes at room temperature, in r²SCAN+rVV10, PBEsol and the LDA: 11 values are off by a mean 17%, 27% and 15%, or with signs −14%, −27% and −9% (mark 15%). That misses.", "Undoped oxides' lattice constants at room temperature, in r²SCAN+rVV10, PBEsol and the LDA: 12 values are off by a mean 0.2%, 0.3% and 1.2%, or with signs −0.2%, −0.3% and −1.2% (mark 0.5%). That passes.", "Undoped oxides' optical permittivity, which for the first method is PBEsol's on its structure, in r²SCAN+rVV10, PBEsol and the LDA: 7 values are off by a mean 15%, 16% and 15%, or with signs 15%, 16% and 15% (mark 10%). That misses.", "Undoped oxides' gaps, mostly optical ones, in HSE06, the dielectric-dependent hybrid, r²SCAN+rVV10, PBEsol and the LDA: 18 values are off by a mean 8%, 6%, 29%, 42% and 40%, or with signs −2.6%, 3.0%, −29%, −42% and −40% (mark 10%); 11 changes are off by 38%, 20%, 38%, 48% and 43% of their mean size (mark 50%); the sign is right in 10, 11, 10, 9 and 10 of 11 (mark 80%). That passes.", "Undoped rutile TiO₂ is much too soft here. Its permittivity in r²SCAN+rVV10 is about 270 along a and 440 along c, against a measured 90 and 167 at room temperature, and 115 and 251 at 4 K (Samara and Peercy). So it probably turns polar too readily with strain or dopants. In PBEsol even the stress-free crystal distorts, by its vibration at (½, ½, ¼), which the real one doesn't.", "A ferroelectric cell's permittivity is that of one frozen domain. So a dopant or strain that makes it more polar can lower it here, and yet raise it at room temperature, by bringing the Curie point nearer. No such permittivity has a check against measurements.", "A finer k-mesh moved a soft mode's force constant by up to 0.1 eV/Å² in rutile, anatase and SrTiO₃, which is about 3% of a permittivity of 100, and 30% of one of 1,000. Equivalent axes can differ by as much. Four cases were repeated whole on finer meshes, which moved their gaps by under 1%.", "In the first 63 repeats in Quantum ESPRESSO, with other potentials, PBEsol's 1/ε differed by a median 3%. Soft crystals differed more: KTaO₃'s permittivity was about 330 here and 2,500 there, and BaO's 109 and 75.", "A doped cell is one arrangement, and not an average over them. So the arrangement, and the cell's shape, can decide the sign of a change, and of a trend with the share.", "The learned potential slightly favours polar forms. Of the first 135 cells that were searched again from another seed, two ended lower, by 1 and 4 meV per formula unit. "], "doubts": ["Some of these results are doubtful; see the notes after them."], "principal_static_permittivities": {"r²SCAN+rVV10": [30.6, 45.8, 61.8], "LDA": [31.1, 41.5, 60.8]}, "its_share_of_the_ions'_permittivity": {"r²SCAN+rVV10": [0.14, 0.14, 0.11], "LDA": [0.14, 0.14, 0.82]}, "gap_eV": {"r²SCAN+rVV10": 2.61, "LDA": 2.11, "HSE06": 3.84, "dielectric-dependent hybrid": 3.89}, "dielectric-dependent_hybrid's_share_of_exact_exchange": 0.178, "space_group": {"r²SCAN+rVV10": "Imm2, whose arrangement is itself polar", "PBEsol": "Imm2, whose arrangement is itself polar", "LDA": "Imm2, whose arrangement is itself polar"}, "a_b_c_A": {"r²SCAN+rVV10": [4.626, 4.626, 3.007], "LDA": [4.601, 4.601, 2.983]}, "angles_deg": {"r²SCAN+rVV10": [90.0, 90.0, 90.5], "LDA": [90.0, 90.0, 90.5]}, "volume_per_formula_unit_A3": {"r²SCAN+rVV10": 32.17, "LDA": 31.57}, "polarisation_of_the_ions'_shifts_by_formal_charges_uC_per_cm2": {"r²SCAN+rVV10": 4.3, "LDA": 4.2}, "what_explains_them_in_r²SCAN+rVV10": {"by_element": {"Ga": {"shortest_bond_A": 1.951, "coordination": 6.0, "largest_shift_A": 0.07}, "Ti": {"shortest_bond_A": 1.834, "coordination": 5.6, "largest_shift_A": 0.19}, "Ta": {"shortest_bond_A": 1.904, "coordination": 5.8, "largest_shift_A": 0.13}, "O": {"largest_shift_A": 0.04}}, "framework's_bonds": {"ideal": 48, "lost": 0, "new": 0}, "valence_edge": {"elements'_shares": {"O": 0.99}}}, "changes": {"from": "rutile TiO₂, stress-free", "the gap, in eV": {"r²SCAN+rVV10": 0.4, "LDA": 0.27, "HSE06": 0.44, "dielectric-dependent hybrid": 0.89, "methods_agree_on_the_sign": "yes"}}, "r²SCAN+rVV10_structure": {"cell_A": [[4.605, 4.605, 0.0], [4.647, -4.647, 0.0], [-4.626, 0.021, -6.014]], "fractional_positions": {"Ga": "0.3774 0.8774 0.7548; 0.6188 0.1188 0.2377; 0.4969 0.4969 0.9938", "Ti": "0.1284 0.6284 0.2568; 0.2652 0.2652 0.5304", "Ta": "0.8732 0.3732 0.7464; 0.0100 0.0100 0.0200; 0.7390 0.7390 0.4780", "O": "0.3731 0.1759 0.7461; 0.3731 0.5703 0.7461; 0.0525 0.7483 0.4966; 0.4441 0.7483 0.4966; 0.1267 0.3261 0.2533; 0.1267 0.9272 0.2533; 0.1953 0.5008 0.0017; 0.8741 0.0690 0.7481; 0.8741 0.6791 0.7481; 0.5529 0.2502 0.5003; 0.9474 0.2502 0.5003; 0.6245 0.4244 0.2489; 0.2977 0.9980 0.9960; 0.6982 0.9980 0.9960; 0.6245 0.8246 0.2489; 0.8064 0.5008 0.0017"}}, "notes_on_the_results": {"doubts": ["In PBEsol a vibration that carries a dipole is so soft that the static permittivity along b (the most polarisable axis in PBEsol) is uncertain by more than 20%.", "In PBEsol the cell is polar, so its permittivity may be a frozen ferroelectric's, and far from that at room temperature.", "In PBEsol a vibration is so flat that the space group, and the directions of any tilts or polarisation, aren't settled."]}, "run_times": ["a search with the learned potential PET-MAD, 3 runs (24 atoms): 63 to 93 s each on 16 vCPUs (AMD EPYC).", "PBEsol relaxation in VASP, 7 runs (24 atoms): 53 to 401 s each on 16 vCPUs (AMD EPYC, Intel Xeon).", "PBEsol forces on displaced atoms in VASP, 11 runs (24 atoms): 552 to 1,504 s each on 16 vCPUs (AMD EPYC, Intel Xeon).", "r²SCAN+rVV10 relaxation in VASP, 4 runs (24 atoms): 560 to 1,971 s each on 16 vCPUs (AMD EPYC).", "PBEsol permittivity and Born charges by perturbation theory in VASP, 3 runs (24 atoms): 723 to 1,192 s each on 16 vCPUs (AMD EPYC, Intel Xeon).", "r²SCAN+rVV10 forces on displaced atoms in VASP, 9 runs (24 atoms): 742 to 1,878 s each on 16 vCPUs (AMD EPYC, Intel Xeon).", "r²SCAN+rVV10 forces on a crystal that slides across the grid in VASP, 6 runs (24 atoms): 373 to 1,241 s each on 16 vCPUs (AMD EPYC, Intel Xeon).", "r²SCAN+rVV10 relaxation under constant forces in VASP, 2 runs (24 atoms): 813 to 1,693 s each on 16 vCPUs (AMD EPYC).", "r²SCAN+rVV10 levels on a fine mesh in VASP (24 atoms): 695 s on 16 vCPUs (AMD EPYC).", "PBEsol relaxation under constant forces in VASP (24 atoms): 587 s on 16 vCPUs (AMD EPYC).", "PBEsol levels on a fine mesh in VASP, 4 runs (24 atoms): 214 to 446 s each on 16 vCPUs (AMD EPYC).", "LDA relaxation in VASP, 3 runs (24 atoms): 106 to 421 s each on 16 vCPUs (AMD EPYC).", "LDA forces on displaced atoms in VASP, 6 runs (24 atoms): 116 to 847 s each on 16 vCPUs (AMD EPYC, Intel Xeon).", "LDA permittivity and Born charges by perturbation theory in VASP (24 atoms): 1,083 s on 16 vCPUs (AMD EPYC).", "LDA relaxation under constant forces in VASP (24 atoms): 246 s on 16 vCPUs (Intel Xeon).", "LDA levels on a fine mesh in VASP (24 atoms): 204 s on 16 vCPUs (AMD EPYC).", "HSE06 single point in VASP, 3 runs (24 atoms): 961 to 2,127 s each on 32 vCPUs (AMD EPYC, Intel Xeon).", "dielectric-dependent hybrid single point in VASP (24 atoms): 1,135 s on 32 vCPUs (AMD EPYC)."]}